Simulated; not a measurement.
{"property": "XPS core-level shifts at a defect", "host": "germanium", "formula": "Ge", "space_group": "Fd-3m", "defect": "Be on a site of Ge", "symbol": "Be_Ge(-2)", "charge": -2, "series": ["Core-level shifts of the host's atoms around a guest on a site of Ge in germanium"], "method": "Every value is calculated by DFT, and not measured, in the plane-wave PAW program VASP 6.6.1. The cell has 216 sites, on the measured lattice (at 298 K, doi:10.1107/S0021889875010965), with one mean-value k-point, a cutoff of 410 eV, a finer grid for the density than usual and the PAW files Be_GW and Ge_GW. The Ge that gets a hole has Ge_d_GW instead, whose d shell is in the valence, both with the hole and without, but not in the relaxation or the table of atoms. The start is the lowest state of this charge in an earlier search of many sites, shapes and spins, in r²SCAN and HSE06. Its relaxation is in the meta-GGA r²SCAN, as a closed shell. That state's bonds, charges and core levels are used to choose at most three atoms, within 5.5 Å of the defect. On that structure, r²SCAN, the screened hybrid HSE06 and the GGA PBEsol give each one's binding energy as the difference of two total energies (ΔSCF), without and with a whole core hole. Its electron leaves the cell, the valence electrons relax, and the atoms and the other core electrons are held. The hole has no spin, and there is no spin–orbit coupling. Such an energy holds a constant of the PAW file, so only its shift is given, from a reference in the same supercell. Our own code aligns each cell with the perfect one by its far atoms' core levels, and takes out the potential of a charged defect's images, as Kumagai and Oba's point charges (Phys. Rev. B 89, 195205) in the crystal's calculated static permittivity. Bader charges are from critic2, with the smooth valence density summed in the whole density's basins, so they can differ from all-electron ones. The warm-ups start from neutral atoms' density, which in a charged cell draws a harmless warning from VASP's mixer (BRMIX).", "definitions": "A positive shift is to a higher binding energy. It's that between two peaks of one sample, with one Fermi level, in the limit of few defects. A defect that moves the Fermi level also moves all the peaks together, which isn't counted. A charged defect's own potential is counted, with no screening by free carriers or by a nearby defect of the other sign. The initial-state part is from the Kohn–Sham core level in the ground state, and the screening part is the rest, which is negative where the electrons screen the hole better than at the reference. The final state is the one that an SCF with a closed shell reached, and there are no satellites, widths or intensities. Few atoms lie beside a dilute defect, so a shift doesn't show that its peak could be seen. A small v is a vacancy.", "lab_check": "This method missed its lab check, whose mark was a mean miss of 25%. On 36 shifts of a host's atom with one or two known bonds changed, r²SCAN's mean miss was 0.63 eV, or 56% of the measured shifts' mean size (59% in HSE06 and 52% in PBEsol). Of the 34 that were measured at 0.3 eV or more, it gave 33 the right sign and 1 almost no shift, but it gave the smaller shift of Si–H in silicon the wrong sign. All are lines of O, C, Si, Ge or As, so no metal's line was checked, and none was measured at a lone defect in a bulk crystal. They are of the same bond at a surface, at an interface or in a film, where its strain, screening and charge differ. Our shift was too large in 13 of the 14 where our defect was charged (mostly O–H), and too small in 15 of the 22 where it was neutral. On 6 shifts between two forms of a guest, mostly in heavily doped or implanted samples, r²SCAN's mean miss was 2.55 eV (89%), with every sign right. Most of that miss is from two shifts in SiO₂ between forms of opposite charge, which it made about 2.5 times too large.", "known_error": "In our tests in r²SCAN, a cell about twice as large moved 35 shifts at 16 charged defects by a mean 0.02 eV (1.5% of their mean size) and at most 0.08, and 12 shifts at 6 neutral ones by a mean 0.04 eV (6%) and at most 0.15, at a deep defect in silicon. A cutoff of 600 eV with harder PAW files for the light elements moved 20 shifts by a mean 0.01 eV (0.7%). Like atoms' core levels in the perfect cells differ by up to 0.04 eV, and mostly by under 0.01, so a shift of under 0.1 eV means little. Searching 47 defects again, with three times the random moves, found a state that was over 0.1 eV lower at 5 of their 154 stable charges (3%), all in oxides.", "notes": ["Be's own line isn't given, as this defect is the reference for Be's other forms in this crystal.", "With one k-point, atoms that should be alike beside a deep defect in silicon can differ in their places and shifts, and the most shifted of them is the one given. This host's narrow gap probably gives it the same error."], "lines": [{"line": "Ge 2p", "atom": "Ge2", "which": "the Ge whose bonds the defect changes most, or one of several such, which is on or near a site of its own, 2.2 Å from the nearest part of the defect", "neighbours_in_r²SCAN": "1 Be at 2.24 Å and 3 Ge at 2.46 Å", "Bader_charge_in_r²SCAN_e": -0.34, "against": "the line of Ge in the perfect crystal", "shift_eV": {"r²SCAN": -0.89, "HSE06": -0.91, "PBEsol": -0.81}, "agreement_between_methods": "The three methods agree on the sign. They span 0.10 eV, or 11% of their mean size.", "parts_in_r²SCAN_eV": {"initial_state": -0.92, "screening": 0.03}, "alignment_and_images_included_in_r²SCAN_eV": -0.31, "reference_sites_in_r²SCAN": [{"neighbours": "4 Ge at 2.45 Å", "Bader_charge_e": 0.0}]}], "structure_in_r²SCAN": {"shape": "One Be lies on a 4-fold site of Ge, with 4 Ge at 2.24 Å.", "largest_force_eV_per_Å": 0.02, "triplet_above_the_closed_shell_at_this_structure_and_k_point_eV": 0.65, "nearest_and_most_shifted_atoms": {"columns": "atom, x, y and z (Å from the defect's middle), Bader charge (e), and initial-state shift (eV; Ge 2p) from its own site in the perfect crystal, or for one of the defect's own atoms from its reference. The initial-state shifts of Ge are rough here, with the d shell frozen, which has moved them by up to 0.6 eV, or more than their size", "rows": ["Be1 0.000 0.000 0.000 +1.45 –", "Ge2 -1.280 -1.280 -1.311 -0.34 -0.95", "Ge3 1.312 -1.280 1.280 -0.34 -0.95", "Ge4 -1.279 1.312 1.280 -0.34 -0.95", "Ge5 1.296 1.296 -1.296 -0.32 -0.92", "Ge6 -2.777 0.055 2.778 -0.01 -0.47", "Ge7 0.055 -2.777 2.778 -0.01 -0.47", "Ge8 -2.778 -2.777 -0.054 -0.01 -0.47", "Ge9 2.800 -2.782 0.030 -0.02 -0.47", "Ge10 -0.030 -2.782 -2.800 -0.02 -0.47", "Ge11 2.800 -0.030 2.783 -0.02 -0.47", "Ge12 -2.783 -0.030 -2.800 -0.02 -0.47", "Ge13 -2.782 2.800 0.030 -0.02 -0.47", "Ge14 -0.030 2.800 2.783 -0.02 -0.47", "Ge15 0.046 2.795 -2.794 -0.02 -0.48", "Ge16 2.794 0.046 -2.795 -0.02 -0.48", "Ge17 2.794 2.795 -0.045 -0.02 -0.48"]}, "primitive_cell_Å": ["0.0000 2.8289 -2.8289", "-2.8285 -2.8288 0.0000", "0.0000 2.8289 2.8289"], "supercell_matrix": [[3, 6, 3], [3, 0, 3], [3, 0, -3]], "nearest_image_Å": 17}, "run_times": ["r²SCAN relaxation in VASP, with core levels and a triplet's single point (216 atoms): 829 s on 16 vCPUs (AMD EPYC).", "r²SCAN relaxation of the perfect cell in VASP, with core levels (216 atoms): 403 s on 16 vCPUs (AMD EPYC).", "r²SCAN single point in VASP, and its Bader charges in critic2, 2 runs (216 atoms): 645 to 897 s each on 16 vCPUs (AMD EPYC).", "r²SCAN single points without a core hole and with each, in VASP, from a semilocal warm-up, 2 runs (216 atoms): 666 to 1,184 s each on 16 vCPUs (AMD EPYC).", "HSE06 single point without a core hole, in VASP, from a semilocal warm-up, 3 runs (216 atoms): 1,335 to 2,488 s each on 16 vCPUs (AMD EPYC, Intel Xeon).", "HSE06 single point with a core hole, in VASP, from a semilocal warm-up, 2 runs (216 atoms): 1,685 to 1,995 s each on 16 vCPUs (AMD EPYC).", "PBEsol single points without a core hole and with each, in VASP, from a semilocal warm-up, 2 runs (216 atoms): 379 to 449 s each on 16 vCPUs (AMD EPYC).", "PBEsol single point without a core hole, in VASP, from a semilocal warm-up (216 atoms): 180 s on 16 vCPUs (AMD EPYC)."]}